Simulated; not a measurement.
{"material": "amorphous Ge₄₄Se₃₅Te₂₁", "family": "infrared chalcogenide glasses", "design": {"base": "Ge", "second": "Te", "second_percent": 21, "third": "Se", "third_percent": 35, "fourth": null, "fourth_percent": 0}, "nominal_atomic_percent": {"Ge": 44.0, "Se": 35.0, "Te": 21.0}, "method": "One cell of this glass, which learned potentials quenched from the melt and DFT then relaxed. One cell's values scatter about the glass's. The melts were cooled under a load, which was chosen to bring six trial glasses near their measured densities. So fast a quench leaves more disorder than a real glass has, and the composition may really crystallise or unmix. VASP then calculated the cells in r²SCAN+rVV10 at one k-point, without spin. A cell counts as relaxed if no force is over 0.15 eV/Å. A learned potential proposes how the ions follow a strain or a field, and directions in which it slides are pinned. That can leave one cell's modulus a fifth too high. The moduli are Voigt's averages, an upper bound. Neighbours are counted within 0.4 Å of the sum of their covalent radii but not across four-membered rings, and their means are over the atoms. The mean bond length averages each kind of bond's median. The formation energy is from the elements' crystals and molecules, whose runs had their own cutoff and k-meshes, with no correction. The electrons' responses are plain r²SCAN's. The spectrum is of independent electrons on a finer mesh, with the empty bands raised by HSE06's shift. Tauc's line is fitted where α is 100,000 to 400,000 per cm. The index is at 1550 nm, from that spectrum alone. The index leaves out the defects' absorption, below the Tauc gap or under 0.25 eV in r²SCAN. A nearly gapless cell's index can be a fifth from the others'.", "check_against_measurements": {"summary": "Against measurements on chalcogenide films and glasses, this method's mean error, and its root-mean-square error in a change, were: density 3% low and 4% (32 cases, and 1 with no value); Young's modulus 14% low and 20% (32 cases); index 7% high and 11% (18 cases); dielectric constant κ 4% high and 24% (8 cases, and 2 with no value); Tauc gap 22% low and 29% (27 cases). Over amorphous materials of all sorts, they were 1% high and 2% for 50 bond lengths, and 1% high and 13% for 53 coordination numbers. Between like materials the Tauc gap did no better than predicting no change. There were too few cases to judge dielectric constant κ. No formation energy or thermal conductivity was compared.", "properties": {"density": {"bar": "met", "least_change_taken_as_resolved": "10%"}, "Young's modulus": {"bar": "missed, with an error in a change of 20%, against a bar of 13% and 44% for predicting no change", "least_change_taken_as_resolved": "22%"}, "refractive index": {"bar": "missed, with an error in a change of 11%, against a bar of 3.5% and 22% for predicting no change", "least_change_taken_as_resolved": "13%"}, "mean bond length": {"bar": "missed, with an error in a change of 2.7% among films, against a bar of 2% and 22% for predicting no change", "least_change_taken_as_resolved": "4%"}, "mean coordination number": {"bar": "missed, with an error in a change of 13% (15% among films), against a bar of 10% and 69% for predicting no change", "least_change_taken_as_resolved": "17%"}}, "failed": {"Tauc gap, between like materials": "an error in a change of 29%, against a bar of 9% and 24% for predicting no change"}}, "atoms_in_the_cell": {"Ge": 44, "Se": 35, "Te": 21}, "density_g_per_cm3": 4.879, "youngs_modulus_gpa": 21.853, "mean_coordination": 2.82, "mean_bond_length_angstrom": 2.544, "formation_energy_ev_per_atom": -0.071, "bulk_modulus_gpa": 18.363, "shear_modulus_gpa": 8.394, "failures": [], "structure_from_the_learned_potential": {"cubic_cell_side_angstrom": 14.267, "positions_angstrom": {"Ge": [[3.372, 1.845, 11.233], [7.545, 10.681, 1.061], [10.231, 11.8, 9.706], [4.984, 6.428, 13.19], [0.32, 5.825, 13.042], [3.703, 4.377, 14.023], [4.194, 12.767, 10.937], [13.118, 4.078, 4.432], [13.832, 8.835, 6.215], [10.106, 4.229, 3.166], [11.175, 0.06, 13.272], [10.742, 6.707, 3.03], [4.865, 3.865, 8.711], [11.047, 3.143, 10.576], [0.632, 12.401, 7.292], [9.117, 14.167, 4.414], [1.731, 0.342, 12.466], [8.371, 12.837, 6.339], [4.464, 1.19, 0.801], [1.101, 0.746, 4.966], [9.776, 12.879, 2.455], [2.922, 9.17, 13.581], [1.612, 7.794, 5.389], [8.683, 8.862, 7.561], [11.222, 6.686, 9.797], [2.557, 4.423, 5.609], [14.054, 5.574, 7.73], [8.006, 6.468, 6.276], [13.025, 7.785, 2.904], [13.094, 0.123, 9.828], [10.219, 9.499, 10.882], [4.17, 13.387, 6.299], [7.427, 4.983, 10.16], [6.024, 9.584, 11.696], [1.418, 11.182, 3.803], [11.128, 10.095, 0.835], [14.148, 8.733, 0.863], [9.513, 14.21, 9.491], [11.646, 6.804, 13.774], [6.486, 4.024, 4.086], [6.176, 11.824, 5.698], [7.217, 7.488, 3.102], [6.033, 13.631, 2.322], [11.909, 1.146, 2.486]], "Se": [[5.862, 6.05, 8.693], [4.043, 7.831, 11.499], [10.584, 5.673, 12.02], [4.99, 2.586, 12.927], [2.162, 0.288, 0.5], [2.751, 11.466, 7.02], [6.063, 11.325, 3.322], [1.943, 12.386, 11.646], [5.867, 6.388, 4.92], [4.296, 0.435, 9.546], [12.938, 5.268, 0.67], [12.434, 12.27, 10.621], [9.357, 7.918, 4.593], [8.126, 8.622, 9.977], [12.408, 6.946, 6.623], [9.668, 10.602, 2.898], [5.578, 13.475, 12.728], [7.036, 0.931, 3.954], [9.937, 7.788, 0.901], [2.865, 3.871, 10.087], [13.049, 9.83, 4.22], [1.531, 3.715, 13.419], [12.929, 8.672, 13.022], [5.056, 10.914, 9.835], [7.763, 0.25, 7.941], [11.408, 1.197, 8.517], [12.08, 13.117, 1.847], [6.616, 2.765, 9.873], [8.091, 13.256, 0.797], [11.02, 1.292, 4.709], [13.743, 13.168, 5.365], [0.854, 0.096, 8.667], [9.633, 4.701, 9.08], [1.698, 7.162, 0.408], [13.354, 5.306, 9.94]], "Te": [[0.942, 11.064, 1.028], [8.984, 4.062, 5.619], [3.112, 13.585, 3.757], [3.286, 9.113, 4.055], [13.542, 1.455, 12.057], [2.356, 6.488, 7.551], [3.943, 3.584, 2.242], [10.375, 11.336, 7.091], [5.106, 11.252, 13.946], [5.069, 8.142, 0.875], [9.154, 1.307, 11.703], [0.268, 3.215, 6.638], [4.49, 2.774, 6.412], [7.454, 5.776, 12.639], [7.825, 5.064, 1.897], [6.203, 9.463, 6.747], [9.446, 10.914, 13.09], [13.682, 10.302, 8.347], [10.531, 2.172, 0.576], [0.667, 6.042, 3.603], [0.042, 2.166, 2.785]]}}, "structure_relaxed_by_dft": {"cubic_cell_side_angstrom": 14.327, "positions_angstrom": {"Ge": [[3.402, 1.874, 11.445], [7.724, 10.698, 0.848], [10.292, 11.961, 9.723], [4.895, 6.456, 13.118], [0.473, 5.946, 13.056], [3.743, 4.415, 14.084], [4.275, 12.883, 10.961], [13.159, 4.11, 4.567], [13.912, 8.828, 6.27], [9.886, 4.08, 3.106], [11.235, 0.113, 13.307], [10.774, 6.535, 3.03], [4.882, 3.919, 8.894], [11.14, 3.301, 10.611], [0.567, 12.397, 7.331], [9.085, 14.206, 4.365], [1.745, 0.347, 12.567], [8.314, 12.971, 6.369], [4.239, 1.311, 1.184], [1.139, 0.675, 5.032], [9.864, 12.863, 2.468], [2.897, 9.154, 13.637], [1.644, 7.842, 5.359], [8.927, 8.87, 7.544], [11.277, 6.798, 9.788], [2.6, 4.31, 5.661], [14.157, 5.542, 7.8], [7.966, 6.403, 6.233], [13.034, 7.748, 2.949], [13.219, 0.196, 9.824], [10.352, 9.612, 10.872], [4.032, 13.306, 6.343], [7.496, 5.08, 10.215], [5.91, 9.519, 11.564], [1.36, 11.225, 3.849], [11.273, 10.015, 0.959], [14.221, 8.764, 0.958], [9.604, 0.046, 9.511], [11.745, 6.82, 13.802], [6.27, 4.028, 4.068], [6.148, 11.852, 5.745], [7.149, 7.507, 3.113], [6.078, 13.612, 2.191], [11.948, 1.146, 2.503]], "Se": [[5.878, 6.116, 8.782], [3.716, 7.74, 11.519], [10.588, 5.805, 12.026], [4.985, 2.453, 13.261], [2.059, 0.244, 0.55], [2.63, 11.347, 6.959], [6.243, 11.403, 3.376], [2.037, 12.46, 11.724], [5.761, 6.375, 4.924], [4.354, 0.573, 9.691], [13.067, 5.24, 0.534], [12.53, 12.397, 10.583], [9.363, 7.794, 4.545], [8.269, 8.78, 9.971], [12.528, 6.871, 6.642], [9.753, 10.58, 2.913], [5.744, 13.521, 12.685], [7.077, 0.966, 3.74], [10.025, 7.725, 0.907], [2.946, 3.959, 10.354], [12.99, 9.777, 4.307], [1.573, 3.745, 13.48], [13.076, 8.685, 13.113], [5.135, 11.069, 9.777], [7.826, 0.371, 7.982], [11.532, 1.339, 8.556], [12.183, 13.182, 1.881], [6.668, 2.864, 10.072], [8.215, 13.257, 0.75], [10.976, 1.305, 4.685], [13.715, 13.268, 5.452], [0.948, 0.034, 8.699], [9.67, 4.805, 9.076], [1.744, 7.223, 0.531], [13.396, 5.347, 10.009]], "Te": [[0.953, 11.118, 1.069], [8.802, 3.921, 5.587], [3.101, 13.514, 3.731], [3.292, 9.198, 3.993], [13.648, 1.493, 12.071], [2.387, 6.437, 7.506], [3.75, 3.987, 2.323], [10.329, 11.446, 7.086], [5.317, 11.245, 13.822], [5.138, 8.169, 0.775], [9.229, 1.375, 11.746], [0.255, 3.158, 6.736], [4.638, 2.818, 6.563], [7.437, 6.089, 12.605], [7.662, 5.036, 1.882], [6.406, 9.455, 6.721], [9.759, 10.964, 13.171], [13.655, 10.292, 8.402], [10.571, 2.214, 0.591], [0.69, 6.033, 3.626], [0.011, 2.18, 2.915]]}}, "run_times": ["melt and quench on a learned NEP in LAMMPS, and an anneal on PET-MAD-S 1.6, 6 runs (100 atoms): 1,076 to 1,292 s each on 4 vCPUs (AMD EPYC).", "r²SCAN+rVV10 relaxation in VASP, 6 runs (100 atoms): 594 to 1,185 s each on 16 vCPUs (AMD EPYC, Intel Xeon).", "r²SCAN response to a field in VASP, with no result, 2 runs: 89 to 97 s each on 16 vCPUs (AMD EPYC).", "r²SCAN+rVV10 elastic constants in VASP, 6 runs (100 atoms): 778 to 1,720 s each on 16 vCPUs (AMD EPYC, Intel Xeon).", "HSE06 levels in VASP, 4 runs (100 atoms): 203 to 407 s each on 16 vCPUs (AMD EPYC, Intel Xeon).", "r²SCAN optical spectrum in VASP, 4 runs (100 atoms): 381 to 871 s each on 16 vCPUs (AMD EPYC, Intel Xeon).", "r²SCAN response to a field in VASP, 2 runs (100 atoms): 2,502 to 3,904 s each on 16 vCPUs (AMD EPYC, Intel Xeon).", "r²SCAN+rVV10 force constants in VASP, 2 runs (100 atoms): 548 to 693 s each on 16 vCPUs (AMD EPYC)."]}